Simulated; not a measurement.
{"formula": "K5SrTaP4", "space_group": "Cc", "property": "relaxed structure and formation energy", "method": {"name": "r²SCAN+rVV10", "program": "dft"}, "notes": ["A learned potential took the relaxation's first steps, and DFT finished it. No distortion of lower symmetry was looked for, except any that an order of spins or orbitals brings, so the crystal may be unstable against one.", "The values with spin–orbit coupling rest on a further run, with no atom moved. All the others leave it out.", "The hull is built from a list of measured and predicted phases of these elements, in the same method. Most of those were relaxed by a learned potential and then loosely by DFT, which in a few left the potential's cell as it was.", "In our tests the cohesive energies of 22 transition metals missed by 0.4 eV per atom on average, and a compound carries its elements' errors in proportion.", "A label such as K1 counts that element's sites, in the structure's order.", "Our list of phases has no other structure of this formula, so none was compared.", "The gap in r²SCAN+rVV10 is typically 20 to 30% too narrow, by our tests."], "structure": {"cell": {"a": 10.016, "b": 17.534, "c": 7.698, "beta": 92.92}, "sites": [["K", "4a", 0, 0.0295, 0], ["K", "4a", 0.0072, 0.3616, 0.3182], ["K", "4a", 0.229, 0.4294, 0.7775], ["K", "4a", 0.291, 0.0688, 0.3408], ["K", "4a", 0.2965, 0.2653, 0.4977], ["Sr", "4a", 0.2033, 0.2353, 0.005], ["Ta", "4a", 0.004, 0.1691, 0.6061], ["P", "4a", -0.0014, 0.2982, 0.7127], ["P", "4a", 0.0156, 0.1731, 0.2959], ["P", "4a", 0.1978, 0.1061, 0.7318], ["P", "4a", 0.3004, 0.3932, 0.1793]], "relaxed_in": "r²SCAN+rVV10", "before_relaxation": {"source": "a guess, made by putting other elements into another crystal's structure, and relaxing or resizing it with learned potentials", "space_group": "Cc", "cell": {"a": 10.096, "b": 17.659, "c": 7.721, "beta": 92.91}, "sites": [["K", "4a", 0, 0.0301, 0], ["K", "4a", 0.0074, 0.3608, 0.3209], ["K", "4a", 0.2261, 0.4304, 0.7855], ["K", "4a", 0.2891, 0.07, 0.3428], ["K", "4a", 0.2982, 0.2659, 0.4997], ["Sr", "4a", 0.2037, 0.2351, 0.0047], ["Ta", "4a", 0.0048, 0.1691, 0.6071], ["P", "4a", 0, 0.2973, 0.7154], ["P", "4a", 0.0157, 0.1732, 0.2975], ["P", "4a", 0.1974, 0.1069, 0.7344], ["P", "4a", 0.3028, 0.3923, 0.1816]]}}, "values": {"formation_energy_eV_per_atom": -0.776, "energy_above_hull_meV_per_atom": 0, "cohesive_energy_eV_per_atom": 3.42, "band_gap_eV": 1.56, "gap_is_direct": false, "least_direct_gap_eV": 1.6, "density_g_per_cm3": 2.89, "volume_Å3_per_atom": 30.68, "magnetic_order": "none", "formation_energy_with_spin_orbit_eV_per_atom": -0.775, "band_gap_with_spin_orbit_eV": 1.55, "least_direct_gap_with_spin_orbit_eV": 1.59, "dimensions_of_bonding": 3, "is_polar": true, "nearest_neighbours_Å": {"Ta–P": 2.39, "Sr–P": 3.09, "K–P": 3.19}, "neighbours": {"K1": "6 P at 3.23 to 3.89 Å, 2 Ta at 3.58 and 3.90 Å and 6 K at 3.59 to 3.99 Å", "K2": "4 P at 3.19 to 3.31 Å [KP₄, with angles of 73 to 142°]", "K3 and K4": "4 P at 3.20 to 3.38 Å [KP₄, with angles of 73 to 142°]", "K5": "6 P at 3.26 to 3.53 Å and 1 Ta at 3.52 Å", "Sr": "5 P at 3.09 to 3.34 Å [distorted SrP₅ square pyramid; 1 more P at 3.93 Å]", "Ta": "4 P (1 at 2.39, 2 at 2.40 and 1 at 2.41 Å) [TaP₄ tetrahedron]", "P1": "1 Ta at 2.41 Å, 2 Sr at 3.16 and 3.34 Å and 5 K at 3.24 to 3.53 Å", "P2": "1 Ta at 2.40 Å, 1 Sr at 3.19 Å and 7 K at 3.28 to 3.89 Å", "P3 and P4": "1 Ta at 2.39 to 2.40 Å, 1 Sr at 3.09 to 3.21 Å and 6 K at 3.19 to 3.52 Å"}, "shortest_distances_of_other_pairs_Å": {"Sr–Ta": 3.5, "K–K": 3.57, "K–Sr": 3.83}, "lowest_mixture_of_other_formulas": [{"formula": "K7TaP4", "space_group": "Pmn2_1", "share_of_atoms": 0.779, "formation_energy_eV_per_atom": -0.597, "structure_is_by_analogy": true}, {"formula": "Sr5P4", "space_group": "Cmce", "share_of_atoms": 0.117, "formation_energy_eV_per_atom": -1.302, "structure_is_by_analogy": true}, {"formula": "SrP", "space_group": "P-62m", "share_of_atoms": 0.052, "formation_energy_eV_per_atom": -1.258, "structure_is_from": "the Materials Project"}, {"formula": "TaP", "space_group": "I4_1md", "share_of_atoms": 0.052, "formation_energy_eV_per_atom": -1.046, "structure_is_from": "the Materials Project"}], "energy_above_that_mixture_meV_per_atom": -38}, "notes_on_the_results": {"notes": ["Through its 5 P, Sr shares edges with 2 Ta, and corners with 2 Sr (Sr–P–Sr 144°) and 1 Ta. Through its 4 P, Ta shares edges with 2 Sr, and a corner with 1 Sr. That count leaves out K.", "The formation energy is relative to bcc K, fcc Sr (ferromagnetic in r²SCAN+rVV10, unlike the real metal; the moments lower that metal by about 8 meV per Sr atom), bcc Ta and black P (measured enthalpies usually start from red P or else from white P, which lies higher).", "The relaxed crystal is itself among the listed phases, one built by analogy with a form of Na₅SrTaP₄.", "No moments survive from a start with parallel spins.", "The band gap is indirect, from Γ to the zone-boundary point k = (0, 1, 0). The least direct gap lies at the zone-boundary point k = (0, 1, 0). Here k is in the reciprocal axes of the conventional cell."], "on_the_method": {"known_error": "On compounds with a large volume per atom in our tests, it missed measured formation enthalpies by 0.06 eV per atom and volumes by 1.7% on average. Its competing phases and elements may have used any of our builds. Put on one zero, their energies agreed within 0.13 meV per atom in nine of ten, but about one magnetic run in fifty ended in another state."}}, "run_times": {"relaxation_and_ground_state": ["The learned potential PET-MAD, first guess at the structure, which DFT may not use (22 atoms): 14 s on 4 vCPUs (AMD EPYC).", "r²SCAN+rVV10 single point, 2 runs (22 atoms): 8 s (16 k-points, spin-polarised) and 20 s (72 k-points) on 16 vCPUs (AMD EPYC).", "r²SCAN+rVV10 single point (22 atoms, 12 k-points): 16 s on 4 vCPUs (Intel Xeon).", "r²SCAN+rVV10 relaxation (22 atoms, 16 k-points, 5 steps): 19 s on 16 vCPUs (Intel Xeon).", "r²SCAN+rVV10 single point with band energies, 3 runs (22 atoms, 16 k-points): from 9 s (bands at 26 k-points) to 35 s (bands at 46 k-points) on 16 vCPUs, summing to 55 s.", "r²SCAN+rVV10+SOC single point with band energies (22 atoms, 12 k-points, bands at 9 k-points): 44 s on 16 vCPUs (Intel Xeon).", "Together these used 41 vCPU-minutes."]}}